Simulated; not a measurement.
{"formula": "C8H6ClI", "space_group": "P1", "property": "electric field gradients and quadrupole couplings", "method": {"name": "r²SCAN+rVV10", "program": "dft", "known_error": "In our tests on 74 crystals, 83 quadrupole couplings of various elements lay typically 10% from the measured ones, and within 25% four times in five, though small ones can be far off."}, "notes": ["The gradients are for atoms at rest. Vzz is the tensor's principal value of largest size. A coupling is the size of eQVzz/h, for the isotope's tabulated quadrupole moment Q (Stone, IAEA, INDC(NDS)-0833, 2021). A site's number counts its element's sites in the structure's order.", "Spin–orbit coupling is left out, which can move the gradients at and beside I. In our tests it moved some heavy elements' by next to nothing, and Bi's in Bi₂Se₃ by over half.", "Our tests had no ²H. Where water or a CH₃, NH₃ or NH₄ group turns, a measured coupling is an average, and can be far smaller.", "The remaining notes are on the crystal's structure and ground state.", "In a crystal of molecules, the gap in r²SCAN+rVV10 was typically 35 to 45% narrower than by G₀W₀ in our tests."], "values": {"sites": {"C1": {"Vzz_1e21_V_per_m2": -3.07, "asymmetry": 0.59}, "C2": {"Vzz_1e21_V_per_m2": 2.85, "asymmetry": 0.05}, "C3": {"Vzz_1e21_V_per_m2": 2.83, "asymmetry": 0.04}, "C4": {"Vzz_1e21_V_per_m2": 2.6, "asymmetry": 0.23}, "C5": {"Vzz_1e21_V_per_m2": 2.44, "asymmetry": 0.42}, "C6": {"Vzz_1e21_V_per_m2": 2.91, "asymmetry": 0.07}, "C7": {"Vzz_1e21_V_per_m2": 2.68, "asymmetry": 0.4}, "C8": {"Vzz_1e21_V_per_m2": -3.08, "asymmetry": 0.47}, "C9": {"Vzz_1e21_V_per_m2": 2.57, "asymmetry": 0.27}, "C10": {"Vzz_1e21_V_per_m2": -3.54, "asymmetry": 0.67}, "C11": {"Vzz_1e21_V_per_m2": 2.58, "asymmetry": 0.25}, "C12": {"Vzz_1e21_V_per_m2": -3.58, "asymmetry": 0.68}, "C13": {"Vzz_1e21_V_per_m2": 2.53, "asymmetry": 0.24}, "C14": {"Vzz_1e21_V_per_m2": 2.83, "asymmetry": 0.03}, "C15": {"Vzz_1e21_V_per_m2": 2.93, "asymmetry": 0.07}, "C16": {"Vzz_1e21_V_per_m2": 2.43, "asymmetry": 0.42}, "C17": {"Vzz_1e21_V_per_m2": -3.08, "asymmetry": 0.56}, "C18": {"Vzz_1e21_V_per_m2": 2.72, "asymmetry": 0.39}, "C19": {"Vzz_1e21_V_per_m2": 2.86, "asymmetry": 0.06}, "C20": {"Vzz_1e21_V_per_m2": 2.45, "asymmetry": 0.26}, "C21": {"Vzz_1e21_V_per_m2": 2.44, "asymmetry": 0.43}, "C22": {"Vzz_1e21_V_per_m2": 3.03, "asymmetry": 0.04}, "C23": {"Vzz_1e21_V_per_m2": 2.56, "asymmetry": 0.24}, "C24": {"Vzz_1e21_V_per_m2": 3.0, "asymmetry": 0.05}, "C25": {"Vzz_1e21_V_per_m2": 2.59, "asymmetry": 0.25}, "C26": {"Vzz_1e21_V_per_m2": 2.72, "asymmetry": 0.39}, "C27": {"Vzz_1e21_V_per_m2": -3.08, "asymmetry": 0.65}, "C28": {"Vzz_1e21_V_per_m2": -3.58, "asymmetry": 0.7}, "C29": {"Vzz_1e21_V_per_m2": -3.6, "asymmetry": 0.71}, "C30": {"Vzz_1e21_V_per_m2": 2.47, "asymmetry": 0.42}, "C31": {"Vzz_1e21_V_per_m2": 2.7, "asymmetry": 0.4}, "C32": {"Vzz_1e21_V_per_m2": 2.61, "asymmetry": 0.26}, "H1": {"Vzz_1e21_V_per_m2": 2.88, "asymmetry": 0.09, "isotope": "2H", "quadrupole_coupling_size_MHz": 0.199, "highest_NQR_line_MHz": 0.153}, "H2": {"Vzz_1e21_V_per_m2": 2.87, "asymmetry": 0.06, "isotope": "2H", "quadrupole_coupling_size_MHz": 0.198, "highest_NQR_line_MHz": 0.152}, "H3": {"Vzz_1e21_V_per_m2": 2.88, "asymmetry": 0.07, "isotope": "2H", "quadrupole_coupling_size_MHz": 0.199, "highest_NQR_line_MHz": 0.153}, "H4": {"Vzz_1e21_V_per_m2": 2.87, "asymmetry": 0.06, "isotope": "2H", "quadrupole_coupling_size_MHz": 0.198, "highest_NQR_line_MHz": 0.152}, "H5": {"Vzz_1e21_V_per_m2": 2.86, "asymmetry": 0.08, "isotope": "2H", "quadrupole_coupling_size_MHz": 0.198, "highest_NQR_line_MHz": 0.152}, "H6": {"Vzz_1e21_V_per_m2": 2.87, "asymmetry": 0.06, "isotope": "2H", "quadrupole_coupling_size_MHz": 0.198, "highest_NQR_line_MHz": 0.152}, "H7": {"Vzz_1e21_V_per_m2": 2.86, "asymmetry": 0.07, "isotope": "2H", "quadrupole_coupling_size_MHz": 0.198, "highest_NQR_line_MHz": 0.152}, "H8": {"Vzz_1e21_V_per_m2": 2.89, "asymmetry": 0.06, "isotope": "2H", "quadrupole_coupling_size_MHz": 0.2, "highest_NQR_line_MHz": 0.153}, "H9": {"Vzz_1e21_V_per_m2": 2.9, "asymmetry": 0.08, "isotope": "2H", "quadrupole_coupling_size_MHz": 0.201, "highest_NQR_line_MHz": 0.154}, "H10": {"Vzz_1e21_V_per_m2": 2.79, "asymmetry": 0.07, "isotope": "2H", "quadrupole_coupling_size_MHz": 0.193, "highest_NQR_line_MHz": 0.148}, "H11": {"Vzz_1e21_V_per_m2": 2.86, "asymmetry": 0.07, "isotope": "2H", "quadrupole_coupling_size_MHz": 0.198, "highest_NQR_line_MHz": 0.152}, "H12": {"Vzz_1e21_V_per_m2": 2.86, "asymmetry": 0.08, "isotope": "2H", "quadrupole_coupling_size_MHz": 0.197, "highest_NQR_line_MHz": 0.152}, "H13": {"Vzz_1e21_V_per_m2": 2.84, "asymmetry": 0.07, "isotope": "2H", "quadrupole_coupling_size_MHz": 0.196, "highest_NQR_line_MHz": 0.151}, "H14": {"Vzz_1e21_V_per_m2": 2.88, "asymmetry": 0.07, "isotope": "2H", "quadrupole_coupling_size_MHz": 0.199, "highest_NQR_line_MHz": 0.153}, "H15": {"Vzz_1e21_V_per_m2": 2.79, "asymmetry": 0.07, "isotope": "2H", "quadrupole_coupling_size_MHz": 0.192, "highest_NQR_line_MHz": 0.148}, "H16": {"Vzz_1e21_V_per_m2": 2.88, "asymmetry": 0.07, "isotope": "2H", "quadrupole_coupling_size_MHz": 0.199, "highest_NQR_line_MHz": 0.153}, "H17": {"Vzz_1e21_V_per_m2": 2.89, "asymmetry": 0.09, "isotope": "2H", "quadrupole_coupling_size_MHz": 0.199, "highest_NQR_line_MHz": 0.154}, "H18": {"Vzz_1e21_V_per_m2": 2.89, "asymmetry": 0.06, "isotope": "2H", "quadrupole_coupling_size_MHz": 0.2, "highest_NQR_line_MHz": 0.153}, "H19": {"Vzz_1e21_V_per_m2": 2.86, "asymmetry": 0.07, "isotope": "2H", "quadrupole_coupling_size_MHz": 0.197, "highest_NQR_line_MHz": 0.151}, "H20": {"Vzz_1e21_V_per_m2": 2.83, "asymmetry": 0.07, "isotope": "2H", "quadrupole_coupling_size_MHz": 0.196, "highest_NQR_line_MHz": 0.15}, "H21": {"Vzz_1e21_V_per_m2": 2.82, "asymmetry": 0.07, "isotope": "2H", "quadrupole_coupling_size_MHz": 0.195, "highest_NQR_line_MHz": 0.15}, "H22": {"Vzz_1e21_V_per_m2": 2.81, "asymmetry": 0.07, "isotope": "2H", "quadrupole_coupling_size_MHz": 0.194, "highest_NQR_line_MHz": 0.149}, "H23": {"Vzz_1e21_V_per_m2": 2.81, "asymmetry": 0.07, "isotope": "2H", "quadrupole_coupling_size_MHz": 0.194, "highest_NQR_line_MHz": 0.149}, "H24": {"Vzz_1e21_V_per_m2": 2.86, "asymmetry": 0.07, "isotope": "2H", "quadrupole_coupling_size_MHz": 0.198, "highest_NQR_line_MHz": 0.152}, "I1": {"Vzz_1e21_V_per_m2": 102, "asymmetry": 0.16, "isotope": "127I", "quadrupole_coupling_size_MHz": 1700, "highest_NQR_line_MHz": 507}, "I2": {"Vzz_1e21_V_per_m2": 102, "asymmetry": 0.15, "isotope": "127I", "quadrupole_coupling_size_MHz": 1697, "highest_NQR_line_MHz": 507}, "I3": {"Vzz_1e21_V_per_m2": 103, "asymmetry": 0.11, "isotope": "127I", "quadrupole_coupling_size_MHz": 1706, "highest_NQR_line_MHz": 510}, "I4": {"Vzz_1e21_V_per_m2": 103, "asymmetry": 0.13, "isotope": "127I", "quadrupole_coupling_size_MHz": 1711, "highest_NQR_line_MHz": 512}, "Cl1": {"Vzz_1e21_V_per_m2": 34.5, "asymmetry": 0.12, "Vzz_axis": "towards a neighbouring C", "isotope": "35Cl", "quadrupole_coupling_size_MHz": 68.1, "highest_NQR_line_MHz": 34.1}, "Cl2": {"Vzz_1e21_V_per_m2": 34.4, "asymmetry": 0.13, "Vzz_axis": "towards a neighbouring C", "isotope": "35Cl", "quadrupole_coupling_size_MHz": 67.9, "highest_NQR_line_MHz": 34.1}, "Cl3": {"Vzz_1e21_V_per_m2": 34.5, "asymmetry": 0.12, "Vzz_axis": "towards a neighbouring C", "isotope": "35Cl", "quadrupole_coupling_size_MHz": 68.1, "highest_NQR_line_MHz": 34.1}, "Cl4": {"Vzz_1e21_V_per_m2": 34.4, "asymmetry": 0.1, "Vzz_axis": "towards a neighbouring C", "isotope": "35Cl", "quadrupole_coupling_size_MHz": 67.9, "highest_NQR_line_MHz": 34.0}}}, "structure": {"cell": {"a": 7.179, "b": 7.216, "c": 15.743, "alpha": 91.79, "beta": 92.43, "gamma": 100.28}, "sites": [["C", "1a", 0, 0, 0], ["C", "1a", 0.0038, 0.3545, 0.1029], ["C", "1a", 0.0037, 0.9284, 0.6407], ["C", "1a", 0.0298, 0.9809, 0.4669], ["C", "1a", 0.1681, 0.9, 0.6011], ["C", "1a", 0.1776, 0.9261, 0.5135], ["C", "1a", 0.3307, 0.8497, 0.648], ["C", "1a", 0.3573, 0.8669, 0.7326], ["C", "1a", 0.3683, 0.3736, 0.5747], ["C", "1a", 0.3758, 0.9554, 0.2285], ["C", "1a", 0.3949, 0.9734, 0.1415], ["C", "1a", 0.3928, 0.4569, 0.4965], ["C", "1a", 0.4062, 0.794, 0.2684], ["C", "1a", 0.4467, 0.8274, 0.0941], ["C", "1a", 0.4569, 0.6484, 0.2202], ["C", "1a", 0.477, 0.6618, 0.1324], ["C", "1a", 0.4993, 0.4771, -0.0003], ["C", "1a", 0.523, 0.5012, 0.0841], ["C", "1a", 0.5255, 0.371, 0.6283], ["C", "1a", 0.5714, 0.5377, 0.4715], ["C", "1a", 0.7081, 0.4502, 0.605], ["C", "1a", 0.7276, 0.5335, 0.526], ["C", "1a", 0.8375, 0.3154, 0.2596], ["C", "1a", 0.842, 0.1578, 0.2074], ["C", "1a", 0.8548, 0.9822, 0.5949], ["C", "1a", 0.8786, 0.4441, 0.6579], ["C", "1a", 0.8803, 0.369, 0.7342], ["C", "1a", 0.8688, 1.0068, 0.508], ["C", "1a", 0.9184, 0.4915, 0.2325], ["C", "1a", 0.925, 0.174, 0.1283], ["C", "1a", 0.93, 0.0028, 0.0771], ["C", "1a", 1.0017, 0.5128, 0.1545], ["H", "1a", 0.0568, 0.1241, 0.9661], ["H", "1a", 0.066, 0.6512, 0.1349], ["H", "1a", 0.0699, 0.3732, 0.0424], ["H", "1a", 0.0402, 1.0049, 0.3996], ["H", "1a", 0.2609, 0.9181, 0.7748], ["H", "1a", 0.2281, 0.31, 0.5928], ["H", "1a", 0.3042, 0.9063, 0.4819], ["H", "1a", 0.3713, 0.1007, 0.1115], ["H", "1a", 0.3887, 0.7821, 0.3361], ["H", "1a", 0.4358, 0.8, 0.6097], ["H", "1a", 0.4662, 0.8446, 0.0268], ["H", "1a", 0.4456, 0.5743, 0.9581], ["H", "1a", 0.4784, 0.5206, 0.2507], ["H", "1a", 0.5042, 0.3047, 0.6889], ["H", "1a", 0.5751, 0.395, 0.1213], ["H", "1a", 0.5892, 0.6018, 0.4104], ["H", "1a", 0.7555, 0.309, 0.7669], ["H", "1a", 0.7279, 1.0029, 0.6258], ["H", "1a", 0.774, 0.3015, 0.3207], ["H", "1a", 0.7815, 0.0193, 0.2285], ["H", "1a", 0.8677, 0.5945, 0.5064], ["H", "1a", 0.8729, 0.8713, 0.1061], ["H", "1a", 1.0116, 0.503, 0.6304], ["H", "1a", 0.9893, 0.9046, 0.7079], ["I", "1a", 0.023, 0.7532, 0.9318], ["I", "1a", 0.1295, 0.3399, 0.8016], ["I", "1a", 0.5616, 0.2421, 0.9335], ["I", "1a", 0.5939, 0.8013, 0.7986], ["Cl", "1a", 0.1958, 0.4611, 0.4291], ["Cl", "1a", 0.318, 0.1404, 0.289], ["Cl", "1a", 0.678, 0.0634, 0.4492], ["Cl", "1a", 0.9175, 0.6895, 0.298]], "relaxed_in": "r²SCAN+rVV10", "starting_structure": "a measured one from the Crystallography Open Database"}, "ground_state": {"method": "r²SCAN+rVV10", "program": "dft", "energy_above_hull_meV_per_atom": 210, "magnetic_order": "none"}, "notes_on_the_results": {"notes": ["By Löwdin's projections, Cl1's p orbital along the axis of Vzz holds 1.28 electrons, and the two across it 1.93 each on average; Cl2's p orbital along the axis of Vzz holds 1.28 electrons, and the two across it 1.93 each on average; Cl3's p orbital along the axis of Vzz holds 1.28 electrons, and the two across it 1.93 each on average. These counts move charge from anions to cations, so they compare only between sites with like neighbours, and to about 0.03 electron. In our tests such counts followed large changes of a gradient, but not always those of about 10%.", "The remaining notes are on the crystal's structure and ground state.", "Its volume ends 8% smaller than in the measured structure from which it began. The calculation leaves out thermal and zero-point expansion."]}, "run_times": {"this_property": ["r²SCAN+rVV10 single point with electric field gradients (64 atoms, 60 k-points): 81 s on 16 vCPUs (Intel Xeon).", "r²SCAN+rVV10 single point (64 atoms, 60 k-points): 2.0 min on 16 vCPUs (Intel Xeon).", "Together these used 54 vCPU-minutes."]}}